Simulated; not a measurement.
{"formula": "BaCaGa4O8", "space_group": "Imm2", "property": "phonon spectrum", "method": {"name": "harmonic phonons by finite displacements in r²SCAN", "program": "The DFT code for the forces and phonopy 4.13 for the interpolation, with our own scripts for the force constants and sums", "known_error": "In our tests of r²SCAN on insulators without moments, the highest optical frequency at Γ, without any longitudinal shift, was typically 1.3% from the measured one (91 crystals) and the entropy at 298 K 1.2% (62), with nine in ten within about 6 and 4%, but one soft polar mode was 30% too low."}, "notes": ["The force constants are from frozen waves at 5 distinct wavevectors, on a superlattice that is at least 10 Å across.", "The LO–TO splitting is from Born charges and ε∞ found by perturbation theory with r²SCAN.", "The optical frequencies at Γ are without the shift of the longitudinal modes.", "The sums over the modes are given whether or not the crystal survives to each temperature, and leave out anharmonicity and thermal expansion.", "An instability between the calculated wavevectors could be missed, as could a weak one to a uniform strain.", "The Debye temperature is that of a Debye spectrum with the same mean frequency, and can lie far from the usual one, which rests on the sound waves.", "The dispersion's lines are in the reciprocal axes of the conventional cell, and run from Γ up to the wave that doubles the primitive cell. A point with * is interpolated, which is least sure for the lowest branches, and can make a real mode imaginary. At ζ = 0 the longitudinal modes have their shift for that direction.", "Wavevectors q are in the reciprocal axes of the conventional cell. After ≡ comes the shortest equivalent one.", "The remaining notes are on the crystal's structure and ground state.", "The gap in r²SCAN is typically 20 to 30% too narrow, by our tests."], "values": {"has_imaginary_modes": false, "highest_frequency_cm-1": 807, "optical_frequencies_at_gamma_cm-1": [81, 89, 100, 128, 129, 140, 143, 157, 173, 184, 191, 206, 219, 231, 239, 240, 254, 265, 266, 297, 306, 338, 343, 423, 424, 485, 514, 520, 541, 543, 554, 642, 651, 666, 668, 669, 708, 770, 781], "highest_longitudinal_frequency_at_gamma_cm-1": 807, "frequencies_at_zone_boundary_cm-1": {"q = (0, 0, 1) ≡ (0, 1, 0)": [50, 65, 78, 84, 93, 100, 113, 122, 122, 148, 164, 173, 190, 198, 212, 219, 239, 248, 253, 267, 272, 274, 280, 285, 294, 389, 414, 434, 488, 494, 516, 524, 565, 599, 645, 650, 660, 671, 720, 726, 761, 791], "q = (0, 1/2, 1/2)": [55, 75, 86, 89, 102, 114, 116, 123, 142, 146, 148, 164, 168, 188, 198, 208, 218, 228, 243, 259, 266, 273, 294, 301, 342, 363, 423, 432, 490, 525, 527, 547, 552, 596, 637, 646, 659, 673, 714, 728, 771, 778], "q = (1/2, 0, 1/2)": [60, 73, 77, 96, 100, 115, 116, 125, 134, 143, 154, 156, 162, 180, 188, 204, 224, 232, 245, 253, 278, 279, 303, 308, 323, 368, 418, 430, 516, 518, 519, 528, 574, 590, 638, 640, 662, 676, 713, 718, 772, 783], "q = (1/2, 1/2, 0)": [63, 73, 78, 78, 98, 104, 108, 112, 132, 152, 152, 172, 190, 193, 212, 220, 230, 239, 239, 262, 268, 273, 278, 310, 341, 383, 417, 427, 492, 501, 522, 539, 559, 581, 652, 654, 660, 674, 703, 713, 776, 797]}, "dispersion_cm-1": {"(ζ, 0, 0)": {"ζ = 0": [0, 0, 0, 81, 89, 114, 128, 140, 141, 143, 157, 173, 184, 204, 206, 219, 231, 239, 244, 254, 266, 266, 297, 338, 343, 364, 423, 424, 485, 520, 537, 541, 543, 574, 642, 651, 668, 669, 698, 708, 781, 807], "ζ = 1/2*": [49, 51, 75, 87, 95, 95, 107, 122, 123, 145, 156, 178, 188, 197, 202, 229, 231, 250, 250, 258, 259, 274, 285, 315, 329, 380, 416, 428, 489, 504, 524, 534, 557, 587, 646, 649, 664, 672, 708, 711, 774, 799], "ζ = 1": [50, 65, 78, 84, 93, 100, 113, 122, 122, 148, 164, 173, 190, 198, 212, 219, 239, 248, 253, 267, 272, 274, 280, 285, 294, 389, 414, 434, 488, 494, 516, 524, 565, 599, 645, 650, 660, 671, 720, 726, 761, 791]}, "(0, ζ, 0)": {"ζ = 0": [0, 0, 0, 81, 98, 100, 128, 129, 140, 143, 165, 184, 191, 193, 206, 222, 231, 239, 239, 254, 265, 266, 297, 306, 338, 395, 423, 425, 485, 514, 520, 543, 554, 574, 642, 666, 668, 669, 703, 739, 770, 781], "ζ = 1/2*": [51, 52, 78, 82, 87, 110, 111, 124, 134, 140, 172, 180, 183, 198, 218, 232, 234, 238, 239, 241, 262, 272, 295, 299, 320, 392, 417, 431, 486, 506, 515, 541, 553, 588, 647, 659, 659, 672, 711, 734, 764, 788], "ζ = 1": [50, 65, 78, 84, 93, 100, 113, 122, 122, 148, 164, 173, 190, 198, 212, 219, 239, 248, 253, 267, 272, 274, 280, 285, 294, 389, 414, 434, 488, 494, 516, 524, 565, 599, 645, 650, 660, 671, 720, 726, 761, 791]}, "(0, 0, ζ)": {"ζ = 0": [0, 0, 0, 89, 91, 100, 128, 129, 143, 156, 157, 173, 184, 191, 212, 219, 231, 239, 248, 254, 265, 274, 300, 306, 338, 343, 424, 458, 485, 514, 524, 541, 554, 592, 642, 651, 666, 669, 708, 732, 770, 781], "ζ = 1/2*": [59, 70, 73, 98, 100, 115, 118, 125, 133, 134, 151, 158, 166, 173, 208, 217, 225, 227, 253, 255, 259, 267, 307, 313, 314, 373, 419, 435, 496, 514, 531, 541, 556, 601, 634, 643, 660, 673, 719, 722, 770, 779], "ζ = 1": [50, 65, 78, 84, 93, 100, 113, 122, 122, 148, 164, 173, 190, 198, 212, 219, 239, 248, 253, 267, 272, 274, 280, 285, 294, 389, 414, 434, 488, 494, 516, 524, 565, 599, 645, 650, 660, 671, 720, 726, 761, 791]}}, "density_of_states": {"bin_width_cm-1": 50, "percent_of_modes": [1, 11, 12, 10, 11, 10, 5, 2, 5, 2, 7, 5, 4, 6, 5, 5, 0]}, "mean_frequency_cm-1": 348, "mean_frequency_by_element_cm-1": {"Ba": 89, "Ca": 206, "Ga": 255, "O": 444}, "debye_temperature_of_the_mean_frequency_K": 667, "widest_gap_cm-1": 29, "branch_groups": [{"branches": 26, "range_cm-1": [0, 395], "kinetic_energy_percent": {"O": 40, "Ga": 37, "Ba": 12, "Ca": 11}}, {"branches": 2, "range_cm-1": [414, 458], "kinetic_energy_percent": {"O": 77, "Ga": 22}}, {"branches": 6, "range_cm-1": [485, 605], "kinetic_energy_percent": {"O": 81, "Ga": 19}}, {"branches": 4, "range_cm-1": [634, 678], "kinetic_energy_percent": {"O": 89, "Ga": 11}}, {"branches": 2, "range_cm-1": [698, 739], "kinetic_energy_percent": {"O": 91}}, {"branches": 2, "range_cm-1": [761, 807], "kinetic_energy_percent": {"O": 94}}], "zero_point_energy_meV_per_atom": 64.6, "vibrational_free_energy_meV_per_atom": {"50 K": 64, "100 K": 62, "200 K": 51, "298 K": 33, "600 K": -61, "1000 K": -240}, "vibrational_entropy_J_per_K_mol_atoms": {"50 K": 1.8, "100 K": 6.2, "200 K": 14.7, "298 K": 21.7, "600 K": 36.7, "1000 K": 48.8}, "isochoric_heat_capacity_J_per_K_mol_atoms": {"50 K": 3.9, "100 K": 9.1, "200 K": 15.6, "298 K": 19.2, "600 K": 23.1, "1000 K": 24.2}, "isochoric_specific_heat_at_298_K_J_per_g_K": 0.459, "mean_on_site_force_constant_N_per_m": {"Ba": 79, "Ca": 114, "Ga": 387, "O": 231}, "rms_displacement_along_one_axis_at_298_K_Å": {"Ba": 0.1, "Ca": 0.088, "Ga": 0.076, "O": 0.099}, "rms_displacement_along_one_axis_at_0_K_Å": {"Ba": 0.04, "Ca": 0.049, "Ga": 0.038, "O": 0.06}, "rms_displacement_by_axis_at_298_K_Å": {"Ba": {"a": 0.088, "b": 0.092, "c": 0.117}, "Ca": {"a": 0.092, "b": 0.085, "c": 0.087}, "Ga": {"a": 0.08, "b": 0.072, "c": 0.076}, "O": {"a": 0.103, "b": 0.096, "c": 0.098}}}, "structure": {"cell": {"a": 8.235, "b": 9.185, "c": 5.159}, "sites": [["Ba", "2a", 0, 0, 0], ["Ca", "2b", 0, 0.5, 0.4207], ["Ga", "8e", 0.2084, 0.3325, 0.9495], ["O", "4c", 0.1925, 0, 0.5633], ["O", "4d", 0, 0.3262, 0.0786], ["O", "8e", 0.2047, 0.3345, 0.5918]], "relaxed_in": "r²SCAN", "starting_structure": "a measured one from the Crystallography Open Database"}, "ground_state": {"method": "r²SCAN", "program": "dft", "energy_above_hull_meV_per_atom": 0, "magnetic_order": "none"}, "notes_on_the_results": {"notes": ["The zone's boundary is listed only where a wave doubles the cell. The softest mode there has 49% of its kinetic energy on O and 39% on Ga. O moves furthest."]}, "run_times": {"this_property": ["r²SCAN single point, 25 runs (14 atoms, 64 k-points): 14 to 30 s each on 4 vCPUs (AMD EPYC), summing to 7.6 min.", "r²SCAN single point, 80 runs (28 atoms, 32 k-points): 9 to 18 s each on 16 vCPUs (AMD EPYC), summing to 17 min.", "r²SCAN DFPT permittivity and Born charges with their ground state (14 atoms, 45 k-points, further k-points of its own for the field's response): 12 s on 16 vCPUs (AMD EPYC).", "phonopy, phonon spectrum and thermal properties from given force constants (14 atoms): 11 s on 4 vCPUs (Intel Xeon).", "phonopy, phonon density of states from given force constants (14 atoms): 5 s on 4 vCPUs (Intel Xeon).", "phonopy, phonon dispersion from given force constants (14 atoms): 1 s on 4 vCPUs (Intel Xeon).", "Together these used 5.2 vCPU-hours."]}}